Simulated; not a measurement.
{"formula": "Fe3IrPt4", "space_group": "Pmma", "property": "relaxed structure and formation energy", "method": {"name": "r²SCAN", "program": "dft", "known_error": "On magnetic metals in our tests, it missed measured formation enthalpies by 0.08 eV per atom and volumes by 2% on average. Its competing phases and elements may have used any of our builds. Put on one zero, their energies agreed within 0.13 meV per atom in nine of ten, but about one magnetic run in fifty ended in another state."}, "notes": ["A learned potential took the relaxation's first steps, and DFT finished it. No distortion of lower symmetry was looked for, except any that an order of spins or orbitals brings, so the crystal may be unstable against one.", "The values with spin–orbit coupling rest on a further run, with no atom moved and the spins started along c. All the others leave it out.", "The hull is built from a list of measured and predicted phases of these elements, in the same method. Most of those were relaxed by a learned potential and then loosely by DFT, which in a few left the potential's cell as it was.", "In our tests the cohesive energies of 22 transition metals missed by 0.4 eV per atom on average, and a compound carries its elements' errors in proportion.", "The states at the Fermi level are averaged over about 0.1 eV.", "A label such as Fe1 counts that element's sites, in the structure's order.", "The formation energy is relative to ferromagnetic bcc Fe, fcc Ir and fcc Pt.", "Our list of phases has no other structure of this formula, so none was compared.", "r²SCAN puts the magnetic metals Cr, Fe and Co too low in energy beside many of their compounds, so one that has been made can seem unstable, most of all where that element is among its competing phases. In our tests, the formation energies of CoSb, Co₂P, Zr₂Co, HfCo₂, FeGe, FeSi and Cr₃Si lay about 0.1 to 0.2 eV per atom above measured ones, but those of Pt's alloys with Cr or Fe (CrPt₃, FePt, FePt₃ and Fe₃Pt) lay about as far below.", "r²SCAN can give a metal moments that are too large, or that the real one lacks, and can choose the wrong order."], "values": {"formation_energy_eV_per_atom": -0.245, "energy_above_hull_meV_per_atom": 45, "cohesive_energy_eV_per_atom": 5.73, "band_gap_eV": 0.0, "states_at_fermi_level_per_eV_per_atom": 0.56, "unenhanced_sommerfeld_coefficient_mJ_per_K2_per_mol_of_atoms": 1.33, "density_g_per_cm3": 16.72, "volume_Å3_per_atom": 14.15, "magnetic_order": "ferromagnetic", "kind_of_order_is_decided_in_this_method": true, "net_moment_μB_per_formula_unit": 11.12, "formation_energy_with_spin_orbit_eV_per_atom": -0.236, "band_gap_with_spin_orbit_eV": 0.0, "states_at_fermi_level_with_spin_orbit_per_eV_per_atom": 0.54, "dimensions_of_bonding": 3, "is_polar": false, "nearest_neighbours_Å": {"Fe–Pt": 2.65, "Fe–Ir": 2.69, "Pt–Pt": 2.69}, "neighbours": {"Fe1": "2 Ir at 2.71 Å, 2 Fe at 2.71 Å and 8 Pt (4 at 2.71 and 4 at 2.72 Å) [cuboctahedron]", "Fe2": "8 Pt (2 at 2.69, 4 at 2.72 and 2 at 2.76 Å) and 4 Fe at 2.71 Å [anticuboctahedron]", "Fe3": "8 Pt (2 at 2.65, 4 at 2.73 and 2 at 2.78 Å), 2 Ir at 2.69 Å and 2 Fe at 2.71 Å [anticuboctahedron]", "Ir": "4 Fe (2 at 2.69 and 2 at 2.71 Å) and 8 Pt (4 at 2.70 and 4 at 2.72 Å) [cuboctahedron]", "Pt1": "4 Pt (1 at 2.69, 1 at 2.72 and 2 at 2.73 Å), 6 Fe (4 at 2.72 and 2 at 2.73 Å) and 2 Ir at 2.72 Å [cuboctahedron]", "Pt2": "6 Fe at 2.65 to 2.78 Å, 4 Pt (1 at 2.69, 1 at 2.72 and 2 at 2.73 Å) and 2 Ir at 2.70 Å [anticuboctahedron]"}, "lowest_mixture_of_other_formulas": [{"formula": "FePt", "space_group": "P4/mmm", "share_of_atoms": 0.571, "formation_energy_eV_per_atom": -0.341, "structure_is_from": "the Materials Project"}, {"formula": "FePt3", "space_group": "Pm-3m", "share_of_atoms": 0.286, "formation_energy_eV_per_atom": -0.297, "structure_is_from": "the Materials Project"}, {"formula": "FeIr7", "space_group": "Fm-3m", "share_of_atoms": 0.143, "formation_energy_eV_per_atom": -0.071, "structure_is_from": "Alexandria"}], "energy_above_that_mixture_meV_per_atom": 45}, "structure": {"cell": {"a": 8.869, "b": 5.41, "c": 4.718}, "sites": [["Fe", "2a", 0, 0, 0], ["Fe", "2e", 0.25, 0, 0.3293], ["Fe", "2f", 0.25, 0.5, 0.3224], ["Ir", "2b", 0, 0.5, 0], ["Pt", "4h", 0, 0.2487, 0.5], ["Pt", "4k", 0.25, 0.2517, 0.8373]], "relaxed_in": "r²SCAN", "before_relaxation": {"source": "a calculated one from the Alexandria database", "space_group": "Pmma", "cell": {"a": 8.9, "b": 5.446, "c": 4.752}, "sites": [["Fe", "2a", 0, 0, 0], ["Fe", "2e", 0.25, 0, 0.3282], ["Fe", "2f", 0.25, 0.5, 0.3238], ["Ir", "2b", 0, 0.5, 0], ["Pt", "4h", 0, 0.2484, 0.5], ["Pt", "4k", 0.25, 0.2511, 0.8378]]}}, "run_times": {"relaxation_and_ground_state": ["The learned potential PET-OMat, first guess at the structure, which DFT may not use (16 atoms): 7 s on 4 vCPUs (AMD EPYC).", "r²SCAN single point, 2 runs (16 atoms): 27 s (216 k-points, light settings) and 41 s (48 k-points, spin-polarised) on 4 vCPUs (Intel Xeon).", "r²SCAN single point, 27 runs (spin-polarised): from 7 s (16 atoms, 216 k-points, light settings) to 78 s (32 atoms, 108 k-points, light settings) on 16 vCPUs, summing to 19 min.", "r²SCAN relaxation, 3 runs (spin-polarised, 5 steps): from 28 s (16 atoms, 180 k-points) to 2.6 min (32 atoms, 90 k-points) on 16 vCPUs, summing to 4.0 min.", "r²SCAN single point with band energies (16 atoms, 392 k-points, bands at 195 k-points, spin-polarised): 30 s on 16 vCPUs (AMD EPYC).", "r²SCAN single point with density of states (16 atoms, 108 k-points, 864-point k-mesh for the density of states, spin-polarised): 20 s on 16 vCPUs (AMD EPYC).", "r²SCAN+SOC single point with density of states (16 atoms, 108 k-points, 864-point k-mesh for the density of states): 2.7 min on 16 vCPUs (Intel Xeon).", "Together these used 7.1 vCPU-hours."]}}